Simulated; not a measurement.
{"material": "amorphous SiO₂/largely crystalline HfO₂ with an oxide layer of 50% Cs and 50% Nb", "family": "dipole layers between amorphous silica and largely crystalline hafnia", "design": {"dopant": "Cs", "codopant": "Nb", "share": 50}, "added_cations_1e14_per_cm2": {"Cs": 3.63, "Nb": 3.63}, "method": "Learned potentials made this structure. NEP89 quenched the two films, and PET-MAD relaxed them, and then, with every mass set to 25 u, melted the middle of the stack at 5000 K, held it at 3200 K for 4.5 ps, cooled it to 1400 K in 9 ps and then to 100 K, and relaxed it. r²SCAN at 500 eV (PAW, Γ point, dipole correction) then relaxed it for up to 12 steps, towards 0.12 eV/Å. Atoms tagged 0 stayed where the potentials put them, and those tagged 2 moved as one body. The undoped stacks' and crystalline oxides' values were calculated beforehand in the DFT code, with the same PAW files. A threshold shift is the vacuum step of a blank, which is the same stack with a layer of HfO₂, less this stack's.", "check_against_measurements": "This method missed its check: for six elements, differences between mean shifts were 0.32 V off, where 0.25 was allowed and predicting no change gives 0.44. That supports a large change's direction, and not its size. The other quantities are unchecked. No measured shift was compared for Cs. No measured shift was compared for Nb.", "limits": "There is no silicon channel, gate metal or fixed charge, and the layer was put at the interface by hand. The potentials have no explicit long-range electrostatics. PET-MAD's energies favour large dipoles more than r²SCAN's do, so it probably exaggerates differences between layers. The slab's free faces can set its gap. The melt's height is fixed by an assumed volume for each oxide, which the added thickness mostly repeats.", "note": "This is one small glass. Its step scatters from glass to glass by 0.6 to 1.2 V, depending on the layer, so only the mean of many is a prediction. A state's shares are as the DFT code divides it among the atoms, and another division would give other shares.", "zero_of_the_shifts": "The blank only adds HfO₂ to HfO₂, which should shift nothing, yet its vacuum step lies 0.26 ± 0.05 V from that of the stack with no layer, for an unknown cause. So the zero of these shifts is unsure by about that much, and those from the blank were mostly more negative than the measured ones.", "threshold_shift_of_all_cells_V": {"mean": -1.12, "standard_error": 0.103, "cells": 126, "mean_from_the_stack_with_no_layer": -0.86}, "r2SCAN": {"vacuum_step_hafnia_less_silica_eV": -1.993, "slab_gap_eV": 2.78, "highest_filled_state_shares": {"Si": 0.05, "O": 0.91, "Hf": 0.0, "Cs": 0.04, "Nb": 0.0}, "lowest_empty_state_shares": {"Si": 0.0, "O": 0.39, "Hf": 0.27, "Cs": 0.0, "Nb": 0.34}, "threshold_shift_V": 0.299, "largest_force_left_eV_per_angstrom": 0.101, "dopants": {"Cs": {"effective_coordination_number": 7.85, "oxygen_bond_angstrom": 3.178, "share_of_its_oxygens_on_Si": 0.61, "share_of_its_oxygens_on_Hf": 0.39}, "Nb": {"effective_coordination_number": 4.39, "oxygen_bond_angstrom": 1.912, "share_of_its_oxygens_on_Si": 0.14, "share_of_its_oxygens_on_Hf": 0.81}}, "Si_O_Si_bridges": 46, "oxygens_on_one_Si": 5, "O_O_bonds": 0}, "structure_from_the_learned_potentials": {"cell_angstrom": [10.5, 10.5, 30.0], "elements": "Si O O O O O Si O O O O O Si Si O Si O O O Si O O O Si O Si Si Si O O Si Si O Si Si Si O O O Si Si O Si O O Si O O O O O Si O Si O O O O Si O Si O Si O O O O O O O O O O O O O O O Hf Hf O O O O O Hf Hf Hf Hf O O O O O O O Hf O Hf Hf O Hf O Hf Hf O O O O O Hf O O O O O O Hf O O O Hf O O Hf Hf O Hf O O Hf O Hf Hf O Hf O O O O O O Hf Hf O O O Cs Cs Nb O Nb O Cs O O Cs O Nb Nb O O O O", "tags": "11011111001111111000010010000111011000100000100000101010101000101110011111122212122121211121221121222221222111211212211212111112221221221112221111111111111111111111", "positions_angstrom": [[9.899, 1.861, 11.837], [0.462, 5.115, 12.197], [5.498, 1.942, 7.738], [4.659, 7.861, 12.344], [6.603, 4.405, 11.041], [3.778, 7.767, 9.968], [2.615, 6.822, 9.386], [9.105, 3.279, 11.926], [8.62, 5.064, 6.638], [3.021, 6.167, 7.944], [3.16, 0.992, 12.218], [4.213, 6.968, 14.716], [5.177, 8.327, 10.753], [5.85, 3.821, 12.373], [2.625, 6.222, 12.826], [8.03, 3.733, 14.731], [7.65, 4.216, 16.231], [2.45, 4.68, 5.735], [6.457, 4.384, 7.967], [3.416, 8.642, 6.199], [3.221, 0.674, 7.378], [8.091, 5.838, 9.267], [1.993, 8.897, 6.995], [6.089, 3.212, 6.916], [6.796, 3.594, 13.69], [8.752, 9.887, 7.26], [2.376, 6.126, 6.429], [6.188, 8.374, 7.75], [5.011, 3.895, 5.912], [3.951, 1.517, 9.825], [2.034, 5.085, 11.86], [4.485, 1.033, 11.292], [9.232, 0.253, 5.961], [7.329, 5.82, 10.724], [9.454, 4.751, 12.492], [0.744, 7.982, 7.522], [3.233, 3.182, 7.731], [9.786, 8.64, 7.433], [1.175, 7.626, 9.071], [7.53, 5.58, 7.754], [8.826, 3.444, 6.539], [0.48, 1.343, 7.578], [0.002, 1.269, 6.018], [3.533, 9.895, 5.169], [2.264, 5.571, 10.334], [3.462, 3.5, 6.131], [7.404, 2.807, 6.068], [4.726, 8.61, 7.132], [8.807, 0.345, 8.579], [3.287, 2.171, 5.224], [5.226, 5.042, 16.271], [3.953, 1.818, 8.28], [0.783, 1.932, 12.612], [2.821, 0.724, 5.772], [4.948, 5.116, 12.835], [9.991, 2.781, 5.612], [6.057, 8.728, 9.307], [9.069, 2.975, 8.081], [4.174, 6.546, 13.158], [6.768, 6.92, 7.332], [9.789, 1.638, 8.638], [0.836, 6.633, 6.591], [2.349, 2.246, 12.945], [7.237, 9.408, 7.086], [5.126, 10.034, 11.204], [10.167, 1.661, 10.215], [9.079, 0.683, 12.616], [3.229, 7.18, 5.518], [1.272, 0.677, 5.258], [8.563, 5.922, 11.804], [5.351, 2.313, 11.93], [6.433, 7.116, 10.977], [7.053, 10.309, 14.436], [0.968, 5.149, 21.053], [1.026, 8.989, 17.894], [10.085, 5.355, 24.782], [2.028, 5.361, 24.821], [7.596, 3.613, 23.013], [7.831, 1.496, 18.473], [0.88, 0.106, 24.402], [9.501, 0.285, 19.048], [10.122, 3.605, 22.825], [2.029, 8.854, 24.821], [9.091, 4.808, 14.082], [4.83, 5.367, 24.763], [10.444, 0.671, 20.724], [3.46, 8.86, 23.287], [9.789, 3.892, 20.417], [4.122, 6.65, 16.676], [3.186, 8.378, 21.128], [4.831, 1.866, 24.765], [2.895, 0.66, 18.477], [10.122, 7.107, 22.825], [4.871, 7.112, 22.805], [0.882, 2.433, 20.35], [10.073, 7.37, 19.756], [8.713, 5.363, 23.309], [6.731, 0.994, 20.164], [8.712, 1.863, 23.309], [0.88, 7.108, 24.404], [7.598, 7.115, 23.014], [6.121, 0.115, 24.397], [4.83, 8.864, 24.761], [9.601, 9.366, 17.355], [0.882, 3.606, 24.404], [2.342, 0.107, 23.003], [4.87, 3.61, 22.808], [7.774, 8.77, 18.408], [4.874, 5.79, 18.561], [3.604, 5.338, 21.174], [6.122, 3.614, 24.396], [3.385, 3.303, 18.913], [4.715, 10.059, 19.887], [7.27, 5.365, 24.826], [3.62, 1.974, 21.115], [2.344, 3.61, 23.006], [10.085, 8.863, 24.781], [1.112, 7.192, 21.099], [8.489, 0.616, 16.777], [2.032, 1.856, 24.821], [9.705, 7.329, 17.02], [6.122, 7.114, 24.394], [2.137, 6.992, 19.392], [6.056, 7.961, 20.155], [8.11, 7.158, 20.049], [4.491, 1.606, 19.22], [8.145, 8.945, 21.239], [3.461, 1.859, 23.289], [7.272, 1.866, 24.831], [7.594, 0.116, 23.015], [2.545, 3.643, 20.595], [7.27, 8.866, 24.827], [3.46, 5.362, 23.289], [2.53, 9.391, 19.244], [2.342, 7.11, 23.002], [8.712, 8.865, 23.308], [1.014, 9.448, 20.661], [9.003, 1.978, 21.258], [8.793, 3.129, 18.85], [4.869, 0.113, 22.808], [10.09, 1.857, 24.778], [10.12, 0.103, 22.822], [4.262, 6.896, 20.134], [6.3, 9.944, 21.194], [8.605, 5.438, 21.118], [7.465, 5.891, 18.603], [2.67, 2.29, 14.466], [7.5, 7.32, 14.534], [4.074, 10.224, 14.776], [6.4, 4.65, 17.67], [2.645, 3.614, 12.053], [5.877, 9.082, 18.176], [3.99, 8.194, 18.329], [9.258, 8.781, 10.809], [6.088, 2.907, 18.375], [8.85, 2.361, 14.856], [1.155, 2.8, 16.739], [5.694, 8.122, 16.626], [0.666, 6.624, 17.956], [8.654, 0.455, 14.614], [5.851, 0.373, 17.715], [0.179, 4.984, 18.599], [9.767, 9.57, 15.303], [2.127, 6.304, 16.793]]}, "structure_after_r2SCAN": {"cell_angstrom": [10.5, 10.5, 30.0], "elements": "Si O O O O O Si O O O O O Si Si O Si O O O Si O O O Si O Si Si Si O O Si Si O Si Si Si O O O Si Si O Si O O Si O O O O O Si O Si O O O O Si O Si O Si O O O O O O O O O O O O O O O Hf Hf O O O O O Hf Hf Hf Hf O O O O O O O Hf O Hf Hf O Hf O Hf Hf O O O O O Hf O O O O O O Hf O O O Hf O O Hf Hf O Hf O O Hf O Hf Hf O Hf O O O O O O Hf Hf O O O Cs Cs Nb O Nb O Cs O O Cs O Nb Nb O O O O", "tags": "11011111001111111000010010000111011000100000100000101010101000101110011111122212122121211121221121222221222111211212211212111112221221221112221111111111111111111111", "positions_angstrom": [[9.924, 1.803, 11.794], [0.422, 5.058, 12.094], [5.498, 1.942, 7.738], [4.635, 7.811, 12.316], [6.542, 4.345, 10.965], [3.753, 7.75, 9.961], [2.6, 6.809, 9.371], [9.07, 3.191, 11.856], [8.62, 5.064, 6.638], [3.021, 6.167, 7.944], [3.095, 0.943, 12.164], [4.152, 6.872, 14.641], [5.158, 8.292, 10.732], [5.809, 3.77, 12.312], [2.577, 6.168, 12.748], [8.037, 3.599, 14.626], [7.659, 4.033, 16.137], [2.45, 4.68, 5.735], [6.457, 4.384, 7.967], [3.416, 8.642, 6.199], [3.221, 0.674, 7.378], [8.095, 5.818, 9.268], [1.993, 8.897, 6.995], [6.089, 3.212, 6.916], [6.784, 3.575, 13.608], [8.752, 9.887, 7.26], [2.376, 6.126, 6.429], [6.188, 8.374, 7.75], [5.011, 3.895, 5.912], [3.939, 1.494, 9.815], [1.995, 5.027, 11.78], [4.445, 0.983, 11.272], [9.232, 0.253, 5.961], [7.289, 5.76, 10.694], [9.433, 4.654, 12.431], [0.744, 7.982, 7.522], [3.233, 3.182, 7.731], [9.786, 8.64, 7.433], [1.166, 7.621, 9.071], [7.53, 5.58, 7.754], [8.826, 3.444, 6.539], [0.48, 1.343, 7.578], [0.002, 1.269, 6.018], [3.533, 9.895, 5.169], [2.246, 5.525, 10.271], [3.462, 3.5, 6.131], [7.404, 2.807, 6.068], [4.726, 8.61, 7.132], [8.807, 0.345, 8.579], [3.287, 2.171, 5.224], [5.248, 4.891, 16.111], [3.953, 1.818, 8.28], [0.752, 1.937, 12.668], [2.821, 0.724, 5.772], [4.901, 5.058, 12.768], [9.991, 2.781, 5.612], [6.054, 8.704, 9.312], [9.069, 2.975, 8.081], [4.126, 6.481, 13.081], [6.768, 6.92, 7.332], [9.789, 1.638, 8.638], [0.836, 6.633, 6.591], [2.346, 2.222, 12.905], [7.237, 9.408, 7.086], [5.087, 9.991, 11.197], [10.257, 1.642, 10.189], [9.125, 0.565, 12.484], [3.229, 7.18, 5.518], [1.272, 0.677, 5.258], [8.495, 5.822, 11.807], [5.307, 2.256, 11.922], [6.406, 7.06, 10.956], [7.083, 10.082, 14.199], [0.937, 4.954, 20.869], [1.024, 8.776, 17.708], [10.064, 5.171, 24.58], [2.007, 5.177, 24.619], [7.575, 3.429, 22.811], [7.805, 1.322, 18.26], [0.859, -0.078, 24.2], [9.516, 0.136, 18.815], [10.101, 3.421, 22.622], [2.008, 8.67, 24.619], [9.135, 4.669, 14.035], [4.808, 5.183, 24.561], [10.416, 0.49, 20.512], [3.439, 8.676, 23.085], [9.765, 3.715, 20.204], [4.103, 6.459, 16.557], [3.193, 8.215, 20.943], [4.81, 1.682, 24.563], [2.865, 0.463, 18.265], [10.101, 6.923, 22.623], [4.85, 6.928, 22.602], [0.851, 2.253, 20.137], [10.06, 7.188, 19.57], [8.692, 5.179, 23.107], [6.77, 0.761, 19.956], [8.691, 1.679, 23.107], [0.859, 6.924, 24.202], [7.577, 6.931, 22.812], [6.1, -0.069, 24.194], [4.809, 8.68, 24.559], [9.609, 9.186, 17.156], [0.86, 3.422, 24.202], [2.321, -0.077, 22.801], [4.849, 3.426, 22.606], [7.769, 8.62, 18.234], [4.863, 5.577, 18.433], [3.565, 5.155, 20.986], [6.101, 3.43, 24.194], [3.349, 3.117, 18.715], [4.701, 9.889, 19.702], [7.249, 5.181, 24.624], [3.598, 1.792, 20.911], [2.323, 3.426, 22.804], [10.064, 8.679, 24.579], [1.079, 6.986, 20.902], [8.437, 0.422, 16.571], [2.011, 1.672, 24.619], [9.682, 7.157, 16.839], [6.101, 6.93, 24.191], [2.12, 6.801, 19.221], [6.055, 7.787, 19.986], [8.102, 6.98, 19.861], [4.447, 1.425, 19.002], [8.152, 8.776, 21.047], [3.44, 1.675, 23.087], [7.252, 1.682, 24.629], [7.573, -0.068, 22.813], [2.519, 3.454, 20.398], [7.249, 8.682, 24.625], [3.439, 5.178, 23.087], [2.514, 9.205, 19.062], [2.32, 6.926, 22.8], [8.691, 8.681, 23.105], [0.991, 9.275, 20.463], [8.979, 1.791, 21.059], [8.739, 2.965, 18.657], [4.848, -0.071, 22.606], [10.069, 1.673, 24.575], [10.099, -0.081, 22.62], [4.256, 6.716, 19.977], [6.285, 9.759, 21.003], [8.585, 5.255, 20.928], [7.447, 5.738, 18.431], [2.752, 2.3, 14.404], [7.439, 7.148, 14.376], [4.119, 10.142, 14.66], [6.383, 4.47, 17.53], [2.611, 3.56, 11.97], [5.871, 8.913, 18.011], [3.984, 7.997, 18.181], [9.318, 8.657, 10.778], [6.054, 2.71, 18.212], [8.79, 2.193, 14.695], [1.073, 2.568, 16.562], [5.692, 7.933, 16.488], [0.648, 6.44, 17.766], [8.654, 0.279, 14.45], [5.804, 0.199, 17.515], [0.151, 4.801, 18.424], [9.801, 9.417, 15.13], [2.109, 6.09, 16.636]]}, "run_times": ["melt and quench of 2 cells with the learned potential PET-MAD, 64 runs (164 atoms): 2,175 to 7,073 s each on 4 vCPUs (AMD EPYC, Intel Xeon).", "r²SCAN relaxation, 127 runs (164 atoms): 113 to 1,420 s each on 16 vCPUs (AMD EPYC, Intel Xeon).", "HSE06 single point, 4 runs (164 atoms): 481 to 994 s each on 16 vCPUs (AMD EPYC, Intel Xeon)."]}